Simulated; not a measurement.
{"formula": "Cs4ZnO3", "space_group": "P2_1/c", "property": "spin–orbit splittings at the band edges", "method": {"name": "r²SCAN with spin–orbit coupling", "program": "dft", "known_error": "In our tests on 11 semiconductors with no atom heavier than tellurium, r²SCAN's split-off energies were typically 5% under the measured ones (in Carrier and Wei, arXiv:cond-mat/0403409), while its gaps are usually too narrow, and its spin splittings have had only one test against measurement (Sakano et al., arXiv:1205.3005)."}, "notes": ["The bands, and so the gap, were made self-consistent with spin–orbit coupling, with no atom moved.", "The crystal has an inversion, which with time reversal keeps every level twofold, so no band's spins are split.", "Coordinates of k are in the reciprocal axes of the conventional cell.", "The remaining notes are on the crystal's structure and ground state.", "The gap of an oxide of Zn, Cd, In or tetravalent Sn in r²SCAN+rVV10 is often half the real one."], "structure": {"cell": {"a": 7.057, "b": 18.32, "c": 6.971, "beta": 114.91}, "sites": [["Cs", "4e", 0.153, 0.0756, 0.1557], ["Cs", "4e", 0.2067, 0.6976, 0.1745], ["Cs", "4e", 0.2979, 0.5008, 0.2047], ["Cs", "4e", 0.3258, 0.196, 0.7881], ["Zn", "4e", 0.2857, 0.6163, 0.7865], ["O", "4e", 0.035, 0.5933, 0.8096], ["O", "4e", 0.3086, 0.6004, 0.5286], ["O", "4e", 0.4905, 0.161, 0.4825]], "relaxed_in": "r²SCAN+rVV10", "starting_structure": "a calculated one from the Materials Project"}, "values": {"r²SCAN_gap_without_the_coupling_eV": 2.43, "r²SCAN_gap_with_the_coupling_eV": 2.43, "valence_top_at": "near k = (0.5, 0, −0.25)", "conduction_bottom_at": "Γ", "valence_spin_splitting_meV": 0, "valence_spin_splitting_coefficient_α_eV_Å": 0, "conduction_spin_splitting_meV": 0, "conduction_spin_splitting_coefficient_α_eV_Å": 0}, "ground_state": {"method": "r²SCAN+rVV10", "program": "dft", "energy_above_hull_meV_per_atom": 0, "magnetic_order": "none"}, "notes_on_the_results": {"notes": ["Without the coupling, neither edge is a threefold level that lies clear of the other bands, so no split-off energy is given."]}, "run_times": {"this_property": ["r²SCAN single point (32 atoms, 12 k-points): 20 s on 4 vCPUs (AMD EPYC).", "r²SCAN single point (32 atoms, 60 k-points): 22 s on 16 vCPUs (AMD EPYC).", "r²SCAN single point with band energies, 3 runs (32 atoms, 12 k-points): from 13 s (bands at 17 k-points) to 21 s (bands at 43 k-points) on 16 vCPUs (AMD EPYC), summing to 53 s.", "r²SCAN+SOC single point with band energies (32 atoms, 12 k-points, with a search for the band edges over many further k-points): 23 s on 16 vCPUs (AMD EPYC).", "Together these used 27 vCPU-minutes."]}}